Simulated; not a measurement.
{"formula": "FeNF2", "space_group": "C2/m", "property": "orbital make-up of the electronic states", "method": {"name": "r²SCAN+U+rVV10 (U = 2.5 eV on Fe), with Löwdin's projections of the states", "program": "our DFT code", "known_error": "In our tests on eleven compounds of Cr to Ni, VASP's U, which acts on other orbitals than our DFT code's, gave the d states 1 to 9 points more of the valence edge, in one made the lowest empty state another band's, and moved the d states' centre up by up to 0.4 eV and the anion's p down by up to 0.6 in the five where those were compared, while another choice of orbitals often changes a share by 10 to 60% of itself."}, "notes": ["Our DFT code projects the states on free atoms' orbitals, made orthogonal by Löwdin's method, and our own script averages over energy, so counts and shares are approximate.", "A shell's centre is the mean energy of the middle 80% of its filled states, over all its element's atoms, and its marks are the means around their 10% and 90% points. Its count includes its share of the bonds, so a formally empty shell has one too.", "What a shell has below the lowest energy that is counted, as in the 2s bands of N, O and F, is left out, so its count can be short.", "Energies are from the valence-band top, and states are counted down to −12 eV. A shell may have gaps between its marks, so its centre is a mean and needn't be a level. Weight in a distant band can pull a mark far out, and the centre too.", "The U lowers the filled states of the shell that it acts on and raises the empty ones, so these figures depend on its size.", "The shares of the highest filled and the lowest empty state are means over any states that are degenerate with them. Those within 0.3 eV can differ, since a flatter band nearby can outweigh that state.", "The rest of the states lies in shells that aren't named, such as most elements' outer s, or in no orbital, as between the atoms. Most metals' empty p shells aren't projected on, so their neighbours' counts and shares take in part of that weight.", "The remaining notes are on the crystal's structure and ground state.", "In our tests on five chlorides and bromides, the gap in r²SCAN with a U was up to 1.5 eV too narrow. We have tested no fluoride, whose gap may be several eV too narrow.", "r²SCAN+U+rVV10 can choose the wrong magnetic order, or give one to a crystal that really has none."], "caution": "The crystal's structure or ground state is in some doubt; see the notes after the results.", "structure": {"cell": {"a": 14.122, "b": 3.335, "c": 5.456, "beta": 91.78}, "sites": [["Fe", "4i", 0.2478, 0, 0.2506], ["N", "4i", 0.0101, 0, 0.0976], ["F", "4i", 0.1842, 0, 0.5742], ["F", "4i", 0.3163, 0, 0.9323]], "relaxed_in": "r²SCAN+U+rVV10 (U = 2.5 eV on Fe)", "starting_structure": "a calculated one from the Alexandria database"}, "values": {"filled_shells": {"Fe 3d": {"electrons_per_atom": 6.1, "centre_eV": -3.34, "lower_mark_eV": -6.6, "upper_mark_eV": -0.4}, "N 2p": {"electrons_per_atom": 3.0, "centre_eV": -5.68, "lower_mark_eV": -7.6, "upper_mark_eV": -4.3}, "F 2p": {"electrons_per_atom": 5.7, "centre_eV": -5.26, "lower_mark_eV": -6.8, "upper_mark_eV": -3.2}}, "shares_within_0.3_eV_of_the_valence_band_top_percent": {"Fe 3d": 94, "F 2p": 4, "the rest": 1}, "shares_within_0.3_eV_of_the_conduction_band_bottom_percent": {"Fe 3d": 93, "F 2p": 4, "the rest": 3}, "shares_of_the_highest_filled_state_percent": {"Fe 3d": 93, "F 2p": 5, "the rest": 1}, "shares_of_the_lowest_empty_state_percent": {"Fe 3d": 91, "F 2p": 5, "N 2p": 2, "the rest": 2}, "other_spins_edge_below_the_valence_band_top_eV": 1.56, "other_spins_edge_above_the_conduction_band_bottom_eV": 0.07, "top_and_bottom_have_opposite_spins": false}, "ground_state": {"method": "r²SCAN+U+rVV10", "program": "our DFT code", "energy_above_hull_meV_per_atom": 99, "magnetic_order": "ferromagnetic", "kind_of_order_is_decided_in_this_method": false}, "notes_on_the_results": {"notes": ["The remaining notes are on the crystal's structure and ground state.", "The crystal's relaxation moved far from the starting structure.", "The crystal's relaxation began in space group P-1 with 8 atoms in the primitive cell, and ended within 0.03 Å of the higher symmetry of space group C2/m.", "The magnetic order is undecided, since the lowest states are too close to rank with confidence.", "The electrons with a U may settle in several states, and this is the lowest that a search found in this cell."]}, "run_times": {"this_property": ["Our DFT code, r²SCAN+U+rVV10 single point with density of states (8 atoms, 160 k-points, 1,360-point k-mesh for the density of states, spin-polarised): 48 s on 16 vCPUs (AMD EPYC)."]}}